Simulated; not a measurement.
{"property": "core-level binding energies and their shifts (XPS)", "molecule": "SnF4", "molecule_name": "tin tetrafluoride", "structure_from": "One conformer of a single free molecule, which r²SCAN+rVV10 in our DFT code relaxed from the learned potential OrbMol's. Some such vapours are largely dimers, and some of these compounds may never have been made.", "series": ["Core levels of compounds of Sn, as free molecules, changing the ligands", "Core levels of the compounds MF4, as free molecules, changing the central atom M"], "definition": "A binding energy is the energy that takes one electron out of that atom's core shell, with the other electrons relaxed and the nuclei held, as in the main line of an X-ray photoelectron spectrum (XPS). It counts from the vacuum level. A shift is this line less the other, so that a positive one is a higher binding energy. Its initial-state part is the change in the depth of the shell's Kohn–Sham level without a hole, and its final-state part is the rest, which is negative where the hole is better screened. Satellites, multiplets and vibrations are left out.", "method": "Plane-wave PAW DFT in VASP 6.6.1, in r²SCAN, HSE06, RPBE and PBEsol, all on that one structure, with a cutoff of 450 eV, real-space projectors, Gaussian smearing of 0.05 eV and a cube 14 Å wide, with the Coulomb kernel cut off. The PAW files are Sn_d and F. Each energy is the difference of two self-consistent total energies, with and without the hole (ΔSCF). The hole is spherical and has no spin, and the rest of the core is frozen. The runs have no spin. The electron leaves the molecule. With a hole the bands' fillings are held, with few or no empty bands, so VASP's warnings of too few bands and of their order are expected. The energy is minimised until a step gains under 3 meV, or for at most 40 steps (twice, if those still gain over 30), in PBEsol from the ground state's orbitals, and then in each other functional from the last one's. That aims at the state which grows out of the ground state, though where the hole pulls an empty level down, electrons can drift into it. Charges are Bader's, from critic2, and count the hole's own. They're only a rough guide to a shift, since a hole makes its atom's basin swell, and the border between two atoms of one element moves easily.", "scale": "The calculation gives only differences, so each functional is made to match one measured line of each element, which no shift depends on: Sn 3d5/2 at 484.9 eV from the Fermi level in white tin (as given by the X-Ray Data Booklet), with HSE06 made to match r²SCAN on SnMe4 gas instead; F 1s at 694.31 eV in HF gas (as given by Beach, 1985). ", "known_errors": "Our lab check was on free molecules. r²SCAN missed 90 measured shifts between two gases or two atoms of one by 0.14 eV on average, or 7% of their mean size (HSE06 by 0.16 eV, RPBE by 0.21 eV and PBEsol by 0.17 eV), and by 0.8 at most, and had the right sign in 86 of the 86 of 0.2 eV or more. That met our own marks. The scale of Sn is set in a metallic crystal, and carries over to other materials less well. On such scales r²SCAN's binding energies of gases were off from measurements by -0.1 to +0.1 eV for Sn, -1.2 to -0.3 eV for Ti, -1.1 to -0.3 eV for Cr, +0.3 to +0.4 eV for Fe and +0.2 to +0.9 eV for Co (at most 0.3%), and no other element was tested. A distance between such a line and another element's has that error too, and shifts between like compounds should be surer. On the molecules by which we chose the PAW files, r²SCAN's shifts differed on average from those of all-electron PySCF, whose whole core relaxes, by 0.03 eV for Sn (1%; 5 molecules; 0.17 eV in the final-state part alone) and 0.03 eV for F (3%; 8 molecules; 0.01 eV in the final-state part alone). A line also depends on its structure: bonds 0.02 Å shorter moved one molecule's Hf 4f by 0.22 eV.", "second_code": "PySCF repeated the shifts on the same structures, also with a spherical hole that has no spin, but always in the line's own shell, and with the whole core relaxed. Its r²SCAN has all electrons, scalar relativity (X2C), and Dyall's triple-zeta basis, with its core functions on the hole's atom. That missed 84 of our check's measured shifts by 0.14 eV on average, or 7%, where VASP's r²SCAN missed them by 0.13.", "lines": [{"line": "Sn 3d5/2", "atom": "Sn1", "which_is": "Sn bonded to 4 F", "atoms_like_it_with_itself": 1, "bond_lengths_ang": {"F": [1.88, 1.88, 1.88, 1.88]}, "binding_energy_eV": {"r²SCAN": 496.12, "HSE06": 496.31, "RPBE": 495.76, "PBEsol": 495.88}, "shifts": [{"from": "free SnMe4's Sn bonded to 4 C", "eV": {"r²SCAN": 4.84, "HSE06": 5.03, "RPBE": 4.64, "PBEsol": 4.7}, "initial-state_part_in_r²SCAN_eV": 3.4, "final-state_part_in_r²SCAN_eV": 1.44}], "that_shift_in_PySCF": {"eV": {"r²SCAN": 4.81}}, "in_r²SCAN": {"bader_charge_without_and_with_the_hole_e": [2.66, 3.08]}}, {"line": "F 1s", "atom": "F2", "which_is": "F bonded to Sn", "atoms_like_it_with_itself": 4, "bond_lengths_ang": {"Sn": [1.88]}, "binding_energy_eV": {"r²SCAN": 692.91, "HSE06": 692.9, "RPBE": 692.71, "PBEsol": 692.9}, "shifts": [{"from": "free HF's F bonded to H", "eV": {"r²SCAN": -1.4, "HSE06": -1.41, "RPBE": -1.6, "PBEsol": -1.4}, "initial-state_part_in_r²SCAN_eV": 0.64, "final-state_part_in_r²SCAN_eV": -2.04}], "that_shift_in_PySCF": {"eV": {"r²SCAN": -1.39}}, "in_r²SCAN": {"bader_charge_without_and_with_the_hole_e": [-0.67, 0.06]}}], "agreement_of_the_functionals": {"shifts_whose_sign_they_agree_on": 2, "shifts_whose_sign_they_disagree_on": 0, "their_mean_span": "0.30 eV, or 10% of the shifts' mean size"}, "structure": {"about": "In Å. The atoms with lines are numbered.", "atoms": ["Sn1 0.00 0.00 0.00", "F2 -0.49 -0.70 1.68", "F 1.50 -0.93 -0.66", "F 0.43 1.82 0.19", "F -1.43 -0.18 -1.21"]}, "run_times": ["a molecule's ground state and core hole in PySCF, in r²SCAN, 2 runs (5 atoms): 37 to 50 s each on 16 vCPUs (Intel Xeon)."]}